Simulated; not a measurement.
{"formula": "InAl3Sb4", "space_group": "P-43m", "property": "dielectric response", "method": {"name": "r²SCAN perturbation theory for the field, and r²SCAN+rVV10 finite displacements for the vibrations, at 0 K", "program": "dft", "known_error": "In our tests against measurements, in r²SCAN, electronic permittivities of main-group and closed-shell compounds were typically 4% too high (65 crystals), and static ones under 20 were 4% off (85, mostly measured at room temperature)."}, "notes": ["In our tests on crystals that have gaps under 1.5 eV and no Pb or Bi, the electronic permittivity was up to 40% off.", "The indices and the reflectance, at normal incidence, hold well below the gap and above the vibrations, and the polarisability is by Clausius and Mossotti's relation.", "Tensors have x along a and y in the plane of a and b, and a Born tensor is that of the atom at its site's listed position, with a row for each direction of the field.", "The listed frequencies are harmonic, at Γ and transverse, with each degenerate set given once. Stability away from Γ wasn't calculated.", "The static permittivity is for a cell that keeps its shape, so it leaves out any part from a piezoelectric strain.", "The values leave out spin–orbit coupling.", "The remaining notes are on the crystal's structure and ground state.", "Without spin–orbit coupling, a narrow gap in r²SCAN+rVV10 of a compound of Sb, Te, Hg or Tl can be too wide as well as too narrow.", "With spin–orbit coupling a gap in r²SCAN+rVV10 is usually too narrow, so it needn't be nearer the real one than the gap without."], "caution": "Some of these results are doubtful; see the notes after them.", "values": {"static_permittivity": 12.5, "electronic_permittivity": 11.0, "ionic_permittivity": 1.49, "refractive_index": 3.32, "principal_refractive_indices": [3.316, 3.316, 3.316], "birefringence": 0.0, "reflectance_below_the_gap": 0.288, "electronic_polarisability_Å3_per_formula_unit": 44.7, "static_permittivity_tensor": [[12.5, 0, 0], [0, 12.5, 0], [0, 0, 12.5]], "electronic_permittivity_tensor": [[11.0, 0, 0], [0, 11.0, 0], [0, 0, 11.0]], "born_charges_e": [{"site": "In", "mean": 2.13}, {"site": "Al", "mean": 1.87, "tensor": [[1.98, 0, 0], [0, 1.82, 0], [0, 0, 1.82]]}, {"site": "Sb", "mean": -1.94, "tensor": [[-1.94, 0.05, 0.05], [0.05, -1.94, 0.05], [0.05, 0.05, -1.94]]}], "infrared_active_frequencies_cm-1": [53, 181, 308, 328], "permittivity_that_each_adds": [0.1, 0.34, 0.94, 0.1], "other_optical_frequencies_cm-1": [69, 152, 155, 281], "highest_polar_longitudinal_frequency_cm-1": 331}, "structure": {"cell": {"a": 6.245}, "sites": [["In", "1a", 0, 0, 0], ["Al", "3c", 0, 0.5, 0.5], ["Sb", "4e", 0.2582, 0.2582, 0.2582]], "relaxed_in": "r²SCAN+rVV10", "starting_structure": "an ordered model of a disordered alloy, made by putting other elements into a structure from the Materials Project or the Crystallography Open Database and relaxing it with the learned potential PET-OMat"}, "ground_state": {"method": "r²SCAN+rVV10", "program": "dft", "energy_above_hull_meV_per_atom": 6, "magnetic_order": "none"}, "notes_on_the_results": {"notes": ["The least direct gap is only 1.18 eV in r²SCAN, whose gaps are usually too narrow, so the electronic permittivity and the figures that follow from it may be too large. In our tests r²SCAN's ε∞ was 7% above measurement in GaAs, but 29% in Cu₂O, whose band edge has d states.", "Of the 1.49 that the ions add to the mean permittivity, 0.94 comes from the vibration at 308 cm⁻¹ (kinetic energy 82% Al and 18% Sb) and 0.34 from that at 181 cm⁻¹ (53% In and 46% Sb). The lowest vibration that adds 0.1 or more is at 53 cm⁻¹ (62% Sb and 29% In), and adds 0.10. The polar vibrations' mean frequency, weighted by what each adds and taken over inverse squares, is 160 cm⁻¹.", "The lowest optical vibration's kinetic energy is 62% Sb and 29% In, and the highest one's 97% Al."]}, "run_times": {"this_property": ["r²SCAN+rVV10 finite-difference Γ-point phonons with their ground state (8 atoms, 5×5×5 k-mesh): 21 s on 16 vCPUs (AMD EPYC).", "r²SCAN DFPT permittivity and Born charges with their ground state (8 atoms, 5×5×5 k-mesh, 7×7×7 k-mesh for the density and further k-points of its own for the field's response): 26 s on 16 vCPUs (AMD EPYC).", "Together these used 13 vCPU-minutes."]}}